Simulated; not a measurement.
{"formula": "C16H12O5S", "space_group": "P-1", "property": "band gap", "method": {"name": "HSE06, without phonons or spin–orbit coupling, but for the values that name the coupling", "program": "dft", "known_error": ""}, "notes": ["Coordinates of k are in the reciprocal axes of the conventional cell."], "values": {"band_gap_eV": 3.53, "gap_type": "indirect, but nearly direct", "valence_top_at": "zone-boundary point k = (0, 0.5, −0.5)", "conduction_bottom_at": "zone-boundary point k = (0.5, 0.5, 0.5)", "least_direct_gap_eV": 3.55, "least_direct_gap_at": "zone-boundary point k = (0, 0.5, −0.5)", "band_gap_with_spin_orbit_eV": 3.53}, "structure": {"cell": {"a": 7.303, "b": 8.649, "c": 11.125, "alpha": 88.65, "beta": 72.21, "gamma": 80.06}, "sites": [["C", "2i", 0.025, 0.1551, 0.3681], ["C", "2i", 0.0472, 0.0203, 0.8145], ["C", "2i", 0.1277, 0.0361, 0.1568], ["C", "2i", 0.1479, 0.9041, 0.604], ["C", "2i", 0.15, 0.5909, 0.3121], ["C", "2i", 0.1605, 0.1253, 0.2486], ["C", "2i", 0.1852, 0.9892, 0.6958], ["C", "2i", 0.2123, 0.5233, 0.1824], ["C", "2i", 0.215, 0.5881, 0.8652], ["C", "2i", 0.2334, 0.5322, 0.9802], ["C", "2i", 0.307, 0.3785, 0.1302], ["C", "2i", 0.2967, 0.478, 0.7677], ["C", "2i", 0.3235, 0.3808, 0.9981], ["C", "2i", 0.3919, 0.3274, 0.7829], ["C", "2i", 0.3847, 0.343, 0.5848], ["C", "2i", 0.4086, 0.2723, 0.8963], ["H", "2i", 0.0164, 0.5508, 0.3687], ["H", "2i", 0.0561, 0.2232, 0.4377], ["H", "2i", 0.0765, 0.0889, 0.8847], ["H", "2i", 0.1476, 0.7067, 0.8534], ["H", "2i", 0.1222, 0.7188, 0.31], ["H", "2i", 0.2617, 0.5528, 0.3578], ["H", "2i", 0.2365, 0.0115, 0.0649], ["H", "2i", 0.2533, 0.883, 0.5107], ["H", "2i", 0.3228, 0.0306, 0.6758], ["H", "2i", 0.2629, 0.2903, 0.5761], ["H", "2i", 0.4825, 0.1553, 0.9057], ["H", "2i", 0.5079, 0.6494, 0.5065], ["O", "2i", 0.1674, 0.6178, 0.092], ["O", "2i", 0.3105, 0.4972, 0.6429], ["O", "2i", 0.3951, 0.2626, 0.3268], ["O", "2i", 0.4738, 0.2516, 0.667], ["O", "2i", 0.4711, 0.8888, 0.8789], ["S", "2i", 0.3711, 0.214, 0.21]], "relaxed_in": "r²SCAN+rVV10", "starting_structure": "a measured one from the Crystallography Open Database"}, "ground_state": {"method": "r²SCAN+rVV10", "program": "dft", "energy_above_hull_meV_per_atom": 279, "band_gap_eV": 2.74, "magnetic_order": "none"}, "notes_on_the_results": {"notes": ["Spin–orbit coupling doesn't change the gap in r²SCAN on this structure, and so is taken not to change HSE06's."]}, "run_times": {"this_property": ["HSE06 single point with band energies (68 atoms, 18 k-points, bands at 8 k-points): 57 s on 32 vCPUs (Intel Xeon).", "r²SCAN single point, 2 runs (68 atoms): 6 s (18 k-points) and 22 s (60 k-points) on 16 vCPUs (AMD EPYC).", "r²SCAN single point with band energies, 3 runs (68 atoms, 18 k-points): from 17 s (bands at 45 k-points) to 31 s (bands at 69 k-points) on 16 vCPUs (AMD EPYC), summing to 76 s.", "r²SCAN+SOC single point with band energies (68 atoms, 18 k-points, with a search for the band edges over many further k-points): 35 s on 16 vCPUs (AMD EPYC).", "Together these used 67 vCPU-minutes.", "Of these, the runs added for a study of the band edges with spin–orbit coupling (methods run: r²SCAN, r²SCAN+SOC) used 37 vCPU-minutes.", "A calculation may also rest on runs that weren't added for it."]}}